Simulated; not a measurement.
{"title": "Selective deposition: binding and first reactions of SiH₃(nBu) [butylsilane] on bare Cu(111)", "notation": "A star marks what is bound to the surface. nBu is butyl.", "series": [{"series": "Selective deposition: SiH₃(nBu) [butylsilane] on each surface", "what_changes": "the surface"}, {"series": "Selective deposition: each inhibitor on bare Cu(111)", "what_changes": "the inhibitor"}], "method": {"slab": "The slab was cut from the bulk crystal, with 4 atomic layers. The lowest 2 are held at the bulk's places. For this record DFT relaxed all but the 32 held atoms of the slab's 64 (Cu₆₄), in a periodic cell of 10.07 by 10.07 Å at 120° (0.88 nm²) that is 27.5 Å high.", "dft": "Plane-wave PAW DFT, with a cutoff of 510 eV (around which the plane waves fade out), a 4×4 mesh of k-points shifted from Γ by 0.5 and 0.5 of a step, Gaussian smearing of 0.2 eV and a dipole correction. Each gas is one molecule in a box, at the same cutoff. Structures were converged on r²SCAN+rVV10's own forces, to 0.03 eV/Å unless a doubt says otherwise, by our optimiser, in which a learned potential only chooses the next point. Each energy is then a single point with a search for lower electronic states, magnetic ones included. The values in optB88-vdW, rev-vdW-DF2 and RPBE are such single points on r²SCAN+rVV10's structures, and not those methods' own minima or saddles. RPBE has no dispersion term, so can put a state that dispersion binds, as it does a large adsorbed molecule, far too high.", "search_for_poses": "Poses of the whole molecule were proposed by the learned potential PET-MAD-S 1.6.0 and another learned potential, from 240 starts and by brief heating. DFT relaxed 6 of the lowest. The bound state is the lowest that stayed whole, of those and of the reactions' own starts, and a lower one may exist.", "search_for_reactions": "The sorts of reaction were chosen by rule, from the molecule's groups and the face's sites. Each was searched with the potential PET-MAD (PET-MAD-S 1.6, learned from r²SCAN without spin), with D3(BJ) added, from many docked starts at a few sites of each kind and from the lowest poses, by climbing from half-made bonds and by driving them. DFT followed the likeliest paths of the likeliest sorts, going by their tops and by how firmly their products are held. A product is its own path's, and a lower one may lie at another site. A saddle has a negative curvature in DFT, and was followed down on both sides. No barrier was searched for between the gas, the bound state and a path's own start. A lower path, or another reaction altogether, may exist.", "warnings": "The optimiser's points go through the program's interface for dynamics, which can warn of a trajectory's energy whenever the search jumps to an unrelated structure. A real change of electronic state at a given structure shows against its single point, and is then listed as a doubt.", "states": "All of these are r²SCAN+rVV10's, unless a key names another method. An atom's number is its place in the cell, and a bonded neighbour is any atom within about 1.3 times the sum of the covalent radii, which at a saddle can be a mere contact. Energies count from the surface before the step, with any arriving gas far away. An imaginary wavenumber is from DFT's curvature along a direction that the optimiser's model gave, so its size is a lower limit. Where a molecule has no bound empty level, its LUMO is a state of its box. A d band's centre is taken from 10 eV below the Fermi level to 5 eV above. The dipole is the whole cell's, and is positive where its positive end is on top. Positions are those of the molecule and the atoms that hold it, with the vacuum along +z."}, "known_errors": ["This method's transition states missed our check against measurements: r²SCAN+rVV10 put 18 of 19, mostly of small molecules on silicon and metals, lower against the gas than experiments do, and was off by 0.38 eV on average (76% of their mean size, or 3.7 decades in a rate at 250 °C), and rev-vdW-DF2 by 0.30 eV (59%). A second check judged r²SCAN+rVV10's mean errors by pass marks that we fixed beforehand. Its measurements are mostly of small molecules, and its desorptions mostly of weakly bound ones, near 200 K. The 55 free-energy barriers to desorption from metals were 22% off, mostly too high, which passes, but is no better than guessing one value for all (rev-vdW-DF2 was 30% off, mostly too low, and misses). Without Au and Ag r²SCAN+rVV10's error is 32%, which would miss. The 31 on bare oxides and graphite were 18% off, which passes (rev-vdW-DF2 was 29% off, and misses). The 20 prefactors of desorption were 1.5 decades off, mostly too high, which only just passes, but is no better than guessing one value for all. The 16 free-energy barriers to a first reaction on metals were 26% off, mostly too low, which misses (rev-vdW-DF2 was 26% off, mostly too low, and misses). The 14 free-energy barriers to a layer's decomposition on metals were 51% off, mostly too high, which misses, and is no better than guessing one value for all (rev-vdW-DF2 was 50% off, and misses). The worst was four times too high, in a perfect layer that left its fragments no free site, and 3 more layers gave no value. The 10 chances that a precursor reacts at a collision were 4.2 decades off, too high in 8, which misses, and is no better than guessing one value for all (rev-vdW-DF2 was 4.0 decades off, too high in 8, and misses). About half of those references are our estimates from the dose that saturates a face, whereas the calculation is for its best site. The 12 chances that H₂ or CH₄ reacts at a collision with a metal were 1.6 decades off, too high in 12, which passes (rev-vdW-DF2 was 1.0 decades off, too high in 10, and passes). The 43 full layers' densities were 27% off, which misses. On metals the outcome was right for 42 of 43 molecules that react on heating, and 18 of 27 that leave whole, which misses. Another 5 of its slowest cases hadn't ended. No rate was checked for a precursor of Mo, Ru or Hf, on a native oxide, or for any precursor on a layer.", "In r²SCAN+rVV10, 39 bound states moved by 0.02 eV on average (1% of the binding), and by 0.2 eV at most. The tops of 34 fastest reactions moved by 0.11 eV (11% of the barrier): four were lower by 0.1 to 0.5 eV, and three were higher, the worst by 0.8 and 1.2 eV. Once a slower reaction's top fell by 0.5 eV, which made it the fastest. Both searches share their potentials and their rules for sites, so they can miss the same path.", "Outside the rates, energies are electronic ones, extrapolated to no smearing, with no zero-point, thermal or entropy terms and no spin–orbit coupling. They hold for this slab and coverage, and the slab's size wasn't varied for this case.", "The face is one ideal slab, without steps, defects or impurities other than any that its description names, and it carries one such molecule in each cell.", "These are calculated steps on ideal slabs, and no forecast of whether or where a film grows, even where the methods agree. A rule that we built on such steps called 22 of 50 published cases of selective deposition rightly (44%), where always saying “no selectivity” gets 25."], "binding": {"value": {"quantity": "adsorption energy, which is negative where it binds. With its sign turned it's the barrier to desorption, if none lies in the way of adsorption", "eV": {"r²SCAN+rVV10": -0.98, "optB88-vdW": -0.47, "rev-vdW-DF2": -0.52, "RPBE": 0.77}, "agreement": "The slab's 3 methods with dispersion agree on the sign, and span 0.51 eV, or 52% of r²SCAN+rVV10's value. RPBE, without dispersion, has the opposite sign to r²SCAN+rVV10."}, "relaxed_poses_above_the_lowest_in_r²SCAN+rVV10_eV": "0.00 (it reacted), 0.44, 0.46, 0.47, 0.48, 0.63. These are the relaxations' own energies, before any search for a lower magnetic state.", "held_by": "2 bonds between its Si and the face's Cu and 2 bonds between its H and the face's Cu", "shortest_distances_Å": {"its Si to the face's Cu": 2.36, "its H to the face's Cu": 1.6}, "its_most_stretched_bond": "Si–H, by 14%", "states": {"the surface alone": {"bonded_neighbours_Å": {"Cu60": "9 Cu at 2.50 to 2.52", "Cu61": "9 Cu at 2.50 to 2.52"}, "bader_charges_e": {"Cu60": -0.03, "Cu61": -0.03}, "work_function_eV": 4.93, "d_band_centres_from_the_fermi_level_eV": {"Cu60": -2.64, "Cu61": -2.64}, "dipole_e_Å": 0.0}, "the free molecule": {"bonded_neighbours_Å": {"Si65": "H68 1.49, H66 1.49, H67 1.49, C72 1.87"}, "bader_charges_e": {"Si65": 2.8}, "homo_lumo_gap_eV": {"r²SCAN+rVV10": 7.19}}, "the bound molecule": {"bonded_neighbours_Å": {"Cu60": "H68 1.63, Si65 2.40, 9 Cu at 2.51 to 2.57", "Cu61": "H67 1.60, Si65 2.36, 9 Cu at 2.51 to 2.57", "Si65": "H66 1.49, H68 1.66, H67 1.70, C72 1.89, Cu61 2.36, Cu60 2.40"}, "bader_charges_e": {"Cu60": 0.01, "Cu61": -0.01, "Si65": 2.36, "sum over the atoms from the gas": -0.08}, "work_function_eV": 4.15, "dipole_e_Å": 0.38}}, "vibrations": {"method": "r²SCAN+rVV10, harmonic, with imaginary wavenumbers written as negative", "moving_atoms": "C4H12Si", "zero_point_energy_less_the_reactants_eV": -0.08, "wavenumbers_per_cm": [3088, 3057, 3032, 3020, 3011, 2977, 2941, 2934, 2858, 2170, 1486, 1479, 1477, 1467, 1444, 1418, 1392, 1381, 1364, 1319, 1307, 1285, 1206, 1192, 1183, 1090, 1063, 1030, 1016, 1002, 894, 871, 768, 727, 712, 689, 631, 487, 452, 381, 314, 244, 208, 196, 165, 134, 104, 86, 59, 42, 20]}, "positions_Å": "Cu60 -3.80 3.63 12.24; Cu61 -2.51 5.84 12.20; Si65 -3.21 4.84 14.22; H66 -2.20 4.25 15.14; H67 -2.21 6.13 13.74; H68 -3.99 3.42 13.85; C69 -5.38 9.52 15.80; C70 -5.62 8.03 15.67; C71 -4.34 7.26 15.34; C72 -4.57 5.76 15.15; H73 -4.95 9.93 14.88; H74 -4.69 9.75 16.62; H75 -6.31 10.06 15.99; H76 -6.34 7.84 14.87; H77 -6.06 7.63 16.59; H78 -3.58 7.44 16.11; H79 -3.92 7.70 14.42; H80 -4.73 5.27 16.11; H81 -5.50 5.61 14.57"}, "reactions": [{"sort": "scission of its Si–H bond", "equation": "SiH₃(nBu) → SiH₂(nBu)* + H*", "reacting_bonds": {"where_the_path's_search_began": "with only the ligand brought to a Cu atom bonded to nine Cu", "bonds_to_break": ["Si65–H67"], "pairs_that_the_search_drew_together": ["H67–Cu64"]}, "outcome": "No barrier was found along this path. DFT followed it downhill to the reacted state. It starts 0.34 eV below the reactants apart, with the gas's nearest atom 3.1 Å from one of the surface's. The product has a lower form, which a learned potential found and DFT relaxed, and the way to it wasn't calculated. The reaction energy is that form's.", "values": [{"quantity": "reaction energy with all the products on the surface, from the reactants apart", "eV": {"r²SCAN+rVV10": -1.54, "optB88-vdW": -0.9, "rev-vdW-DF2": -0.99, "RPBE": 0.28}, "agreement": "The slab's 3 methods with dispersion agree on the sign, and span 0.64 eV, or 42% of r²SCAN+rVV10's value. RPBE, without dispersion, has the opposite sign to r²SCAN+rVV10."}], "states": [{"state": "the path's start", "is": "no minimum, but the point from which DFT's free relaxation began, as the potential's search placed it", "energy_eV": -0.34, "lengths_Å": {"Si65–H67": 1.49, "H67–Cu64": 3.06}}, {"state": "the path's end", "is": "a minimum", "energy_eV": -1.43, "lengths_Å": {"Si65–H67": 2.8, "H67–Cu64": 1.75}, "bonded_neighbours_Å": {"Cu64": "H67 1.75, Si65 2.32, 9 Cu at 2.51 to 2.60", "Si65": "H68 1.55, H66 1.56, C72 1.89, Cu64 2.32, Cu63 2.34, Cu59 2.44", "H67": "Cu61 1.68, Cu60 1.74, Cu64 1.75"}, "bader_charges_e": {"Cu64": -0.02, "Si65": 1.97, "H67": -0.29, "sum over the atoms from the gas": -0.27}, "work_function_eV": 4.06, "dipole_e_Å": 0.43, "other_bonds_since_the_reactants": "Cu59–Si65, Cu60–H67, Cu61–H67, Cu63–Si65, Cu63–H66 and Cu64–Si65 formed"}, {"state": "the settled product", "bonded_neighbours_Å": {"Cu64": "H67 1.72, 9 Cu at 2.48 to 2.57", "Si65": "H68 1.56, H66 1.57, C72 1.89, Cu52 2.29, Cu56 2.40, Cu51 2.40", "H67": "Cu64 1.72, Cu60 1.73, Cu61 1.73"}, "bader_charges_e": {"Cu64": 0.08, "Si65": 1.96, "H67": -0.3}, "work_function_eV": 4.09, "dipole_e_Å": 0.42}], "positions_Å": {"the settled product": "Cu51 2.48 1.40 12.23; Cu52 1.22 3.65 12.11; Cu56 3.81 3.68 12.22; Cu60 -3.76 3.64 12.17; Cu61 -2.52 5.81 12.18; Cu64 -1.28 3.64 12.19; Si65 2.33 3.02 14.00; H66 3.82 3.55 14.02; H67 -2.52 4.37 13.14; H68 2.63 1.49 14.07; C69 1.42 7.41 15.63; C70 1.99 6.00 15.56; C71 0.92 4.92 15.65; C72 1.48 3.50 15.61; H73 0.89 7.58 16.57; H74 0.70 7.57 14.82; H75 2.20 8.17 15.53; H76 2.73 5.85 16.37; H77 2.56 5.89 14.62; H78 0.21 5.06 14.82; H79 0.34 5.06 16.57; H80 2.18 3.34 16.43; H81 0.67 2.77 15.73"}}, {"sort": "scission of one of its C–H bonds", "equation": "SiH₃(nBu) → C₄H₁₁Si* + H*, by C–H scission", "reacting_bonds": {"where_the_path's_search_began": "at a C bonded to one C, two H and one Si, over one Cu atom", "bonds_to_break": ["C72–H81"], "pairs_that_the_search_drew_together": ["H81–Cu57", "C72–Cu57"]}, "outcome": "One saddle was found on the path. The product has a lower form, which a learned potential found and DFT relaxed, and the way to it wasn't calculated. The reaction energy is that form's.", "values": [{"quantity": "barrier, from the bound molecule to the highest saddle", "eV": {"r²SCAN+rVV10": 1.2, "optB88-vdW": 1.36, "rev-vdW-DF2": 1.25, "RPBE": 1.45}, "agreement": "The slab's 3 methods with dispersion span 0.16 eV, or 13% of r²SCAN+rVV10's value."}, {"quantity": "energy of the highest saddle, from the reactants apart", "eV": {"r²SCAN+rVV10": 0.22, "optB88-vdW": 0.89, "rev-vdW-DF2": 0.73, "RPBE": 2.22}, "agreement": "The slab's 3 methods with dispersion agree on the sign, and span 0.67 eV, or 305% of r²SCAN+rVV10's value. RPBE, without dispersion, has the same sign as r²SCAN+rVV10."}, {"quantity": "reaction energy with all the products on the surface, from the reactants apart", "eV": {"r²SCAN+rVV10": -0.41, "optB88-vdW": 0.3, "rev-vdW-DF2": 0.18, "RPBE": 1.73}, "agreement": "The slab's 3 methods with dispersion disagree on the sign, and span 0.71 eV, or 173% of r²SCAN+rVV10's value. RPBE, without dispersion, has the opposite sign to r²SCAN+rVV10."}], "states": [{"state": "the saddle", "is": "a saddle", "energy_eV": 0.22, "lengths_Å": {"C72–H81": 1.82, "H81–Cu57": 1.6, "C72–Cu57": 2.21}, "imaginary_wavenumber_per_cm": 760, "bonded_neighbours_Å": {"Cu57": "H81 1.60, C72 2.21, 9 Cu at 2.50 to 2.60, Si65 2.63", "C72": "H80 1.09, C71 1.51, Si65 1.86, Cu57 2.21", "H81": "Cu57 1.60, Cu53 1.84"}, "bader_charges_e": {"Cu57": 0.16, "C72": -0.9, "H81": -0.14, "sum over the atoms from the gas": -0.32}, "work_function_eV": 4.13, "dipole_e_Å": 0.4, "other_bonds_since_the_reactants": "Cu53–H81, Cu57–Si65, Cu60–Si65, Cu60–H68, Cu61–Si65 and Cu61–H67 formed"}, {"state": "the settled product", "bonded_neighbours_Å": {"Cu57": "H81 1.73, 9 Cu at 2.47 to 2.58", "C72": "H80 1.10, C71 1.52, Si65 1.84, Cu61 2.05", "H81": "Cu57 1.73, Cu58 1.73, Cu53 1.74"}, "bader_charges_e": {"Cu57": 0.12, "C72": -0.99, "H81": -0.3}, "work_function_eV": 4.28, "dipole_e_Å": 0.33}]}], "rates": {"about": "Rates are by transition-state theory, from each named method's energies on r²SCAN+rVV10's structures, with a value for each temperature. The spread is the range of the methods' logarithms. rev-vdW-DF2 and optB88-vdW are close kin, so their agreement shows little. Gases are ideal, with their translation, rigid rotation, symmetry number and spin. Calculated vibrations are r²SCAN+rVV10's harmonic ones, of the whole molecule and of the surface's light atoms that it engages. A small imaginary one counts as real, and any under 50 cm⁻¹ is raised to that. Estimated vibrations come from a rule of ours, which turns a gas's rigid motions into soft vibrations and is fitted to calculated ones, so their prefactors are only typical ones. On 919 calculated states, most of them outside that fit, it misses the free energy's thermal part by 12% on average (about 13-fold in a rate at 280 °C), and by far more with bulky ligands, so it's shifted to match a like calculated state where there is one. Every site is taken to cover 0.2 nm², to match the calculated one, to ignore its neighbours and to trap each molecule that strikes it while it's empty. Desorption follows from that by detailed balance. “At once” marks a constant over kT/h, about 10¹³ s⁻¹, where this theory fails and no spread is given. A reaction's rate is how fast an unreacted site is converted for good, if that were its only reaction. A product can fall back until its by-product leaves, or until a further step uses it up, which is assumed to take a second. Only the time that a site spends unreacted is counted, so a rate can exceed that step's. A reaction with no barrier, whose product lies below the bound molecule, is taken straight from the gas, with no wait as that molecule, so its rate is an upper limit. An H atom that splits off an arriving molecule on a metal is assumed not to return. The rate includes the wait for a molecule, so it can't exceed the collisions, and methods that all reach that limit may still differ on the barrier. Tunnelling, other conformers and a weakly bound molecule's free gliding are left out, so the spread isn't the whole error. These are single steps on an ideal face, and not rates of growth.", "celsius": [150, 250, 350, 450], "gas_pressure_Pa": 10, "log10_collisions_with_a_site_per_second": [4.4, 4.4, 4.4, 4.3], "the_whole_molecule": {"vibrations": "calculated", "entropy_of_adsorption_J_per_mol_K_at_250_C_and_1_bar": -188, "desorption": {"log10_prefactor_per_second_at_250_C": 18.0, "arrhenius_activation_energy_eV_at_250_C": {"r²SCAN+rVV10": 0.99, "rev-vdW-DF2": 0.53}, "log10_rate_constant_per_second": {"r²SCAN+rVV10": [6.2, 8.5, 10.0, 11.0], "rev-vdW-DF2": [11.6, 12.9, "at once", "at once"], "optB88-vdW": [12.3, "at once", "at once", "at once"], "spread": [6.1, null, null, null]}}, "log10_share_of_sites_taken_if_it_did_not_react": {"r²SCAN+rVV10": [-1.8, -4.1, -5.6, -6.7], "rev-vdW-DF2": [-7.2, -8.5, -9.3, -9.9], "optB88-vdW": [-7.8, -9.0, -9.8, -10.3], "spread": [6.0, 4.9, 4.2, 3.6]}}, "reactions": [{"equation": "SiH₃(nBu) → SiH₂(nBu)* + H*", "note": "No barrier was found on the path to its product. By r²SCAN+rVV10 at 250 °C its H could return within a second, so its rate holds only if that H is carried off.", "vibrations": "calculated", "log10_chance_that_a_colliding_molecule_reacts_before_it_leaves": {"r²SCAN+rVV10": [0.0, 0.0, 0.0, 0.0], "rev-vdW-DF2": [0.0, 0.0, 0.0, 0.0], "optB88-vdW": [0.0, 0.0, 0.0, 0.0], "spread": [0.0, 0.0, 0.0, 0.0]}, "log10_rate_per_site_per_second_if_it_were_the_only_reaction": {"r²SCAN+rVV10": [4.4, 4.4, 4.4, 4.3], "rev-vdW-DF2": [4.4, 4.4, 4.4, 4.3], "optB88-vdW": [4.4, 4.4, 4.3, 4.3], "spread": [0.0, 0.0, 0.1, 0.0]}}, {"equation": "SiH₃(nBu) → C₄H₁₁Si* + H*, by C–H scission", "note": "By r²SCAN+rVV10 at 150 °C its H could return within a second, so its rate holds only if that H is carried off.", "vibrations": "calculated and estimated", "over_its_transition_state_from_the_bound_molecule": {"log10_prefactor_per_second_at_250_C": 12.7, "log10_rate_constant_per_second": {"r²SCAN+rVV10": [-0.5, 2.0, 3.7, 5.0], "rev-vdW-DF2": [-1.2, 1.4, 3.3, 4.6], "optB88-vdW": [-2.4, 0.5, 2.4, 3.9], "spread": [1.9, 1.5, 1.3, 1.1]}}, "log10_rate_per_site_per_second_if_it_were_the_only_reaction": {"r²SCAN+rVV10": [-2.3, -2.1, -1.9, -1.7], "rev-vdW-DF2": [-8.4, -7.0, -6.1, -5.3], "optB88-vdW": [-10.2, -8.5, -7.3, -6.4], "spread": [7.9, 6.4, 5.4, 4.7]}}]}, "run_times": ["placing of the adsorbate's starts, by geometry alone: 4 s on 4 vCPUs (Intel Xeon).", "relaxations with a learned potential, and not DFT, 2 runs (81 atoms): 2 to 37 s each on one shared H100.", "anneals by molecular dynamics, and relaxations with a learned potential, and not DFT, 3 runs (81 atoms): 47 to 64 s each on one shared H100.", "search for poses with the learned potential PET-MAD-S 1.6.0 and D3 (81 atoms): 918 s on 16 vCPUs (AMD EPYC).", "r²SCAN+rVV10 relaxation, with the learned potential PET-MAD choosing the steps, 9 runs (64 to 81 atoms): 88 to 892 s each on 16 vCPUs (AMD EPYC).", "r²SCAN+rVV10 single point, with a search for lower electronic states, 9 runs (64 to 81 atoms): 512 to 1,885 s each on 16 vCPUs (AMD EPYC, Intel Xeon).", "r²SCAN+rVV10 relaxation of a molecule in the DFT code, with the learned potential PET-MAD choosing the steps (17 atoms): 23 s on 8 vCPUs (AMD EPYC).", "r²SCAN+rVV10 single point of a molecule in the DFT code, with a search for lower electronic states (17 atoms): 24 s on 8 vCPUs (AMD EPYC).", "search for the step's paths with the learned potential PET-MAD and D3(BJ), 2 runs (81 atoms): 803 to 1,199 s each on 16 vCPUs (AMD EPYC, Intel Xeon).", "r²SCAN+rVV10 search for saddles and their ends in the DFT code, with the learned potential PET-MAD choosing the steps, 2 runs (81 atoms): 487 to 2,988 s each on 32 vCPUs (AMD EPYC, Intel Xeon).", "rev-vdW-DF2 single point, with a search for lower electronic states, 5 runs (64 to 81 atoms): 217 to 992 s each on 16 vCPUs (AMD EPYC, Intel Xeon).", "optB88-vdW single point, with a search for lower electronic states, 5 runs (64 to 81 atoms): 224 to 1,965 s each on 16 vCPUs (AMD EPYC, Intel Xeon).", "RPBE single point, with a search for lower electronic states, 5 runs (64 to 81 atoms): 202 to 1,232 s each on 16 vCPUs (AMD EPYC, Intel Xeon).", "rev-vdW-DF2 single point of a molecule in the DFT code, with a search for lower electronic states (17 atoms): 69 s on 8 vCPUs (Intel Xeon).", "optB88-vdW single point of a molecule in the DFT code, with a search for lower electronic states (17 atoms): 72 s on 8 vCPUs (Intel Xeon).", "RPBE single point of a molecule in the DFT code, with a search for lower electronic states (17 atoms): 44 s on 8 vCPUs (Intel Xeon).", "rev-vdW-DF2 single points on 3 structures in the DFT code, with a search for lower electronic states (81 atoms): 1,053 s on 16 vCPUs (AMD EPYC).", "optB88-vdW single points on 3 structures in the DFT code, with a search for lower electronic states (81 atoms): 3,959 s on 16 vCPUs (Intel Xeon).", "RPBE single points on 3 structures in the DFT code, with a search for lower electronic states (81 atoms): 1,047 s on 16 vCPUs (AMD EPYC).", "r²SCAN+rVV10 force constants by finite differences in the DFT code, 4 runs (81 atoms): 2,541 to 8,758 s each on 16 vCPUs (AMD EPYC, Intel Xeon).", "r²SCAN+rVV10 force constants by finite differences in the DFT code (17 atoms): 900 s on 8 vCPUs (Intel Xeon)."]}